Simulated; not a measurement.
{"formula": "C10H11BrN3O3Re", "space_group": "P-1", "property": "refractive index and optical absorption", "method": {"name": "r²SCAN+rVV10 by independent particles, moved to HSE06's gap, without excitons, local fields, phonons or spin–orbit coupling", "program": "dft", "known_error": "In our tests on three crystals of molecules or rare-gas atoms the refractive index was 6 to 9% too high, partly because their relaxed cells are denser than the measured ones."}, "notes": ["If p, d or f levels of Re form a band edge, spin–orbit coupling mixes them, which can brighten a weak or forbidden transition, though not one that parity forbids, and can shrink the spread between polarisations.", "The onsets rest on HSE06's gap, which is too narrow in such crystals, and leave out excitons, which lower a real edge and so take back much of that error, or reverse it. In our two tests, that gap lay 0.3 and 0.4 eV above the measured edge of absorption.", "Coordinates of k are in the reciprocal axes of the conventional cell.", "The remaining notes are on the crystal's structure and ground state.", "In a crystal of molecules, the gap in r²SCAN+rVV10 was typically 35 to 45% narrower than by G₀W₀ in our tests."], "caution": "Some of these results are doubtful; see the notes after them.", "values": {"refractive_index_at_long_wavelengths": 1.86, "electronic_permittivity": 3.45, "refractive_index_at_589_nm": 1.91, "refractive_index_at_589_nm_by_polarisation": {"at 19° from a": 1.85, "at 57° from b": 1.9, "at 32° from c": 1.99}, "birefringence_at_long_wavelengths": 0.126, "birefringence_at_589_nm": 0.144, "abbe_number": 21, "onset_of_direct_absorption_at_1_per_μm_eV": 4.48, "onset_above_band_gap_eV": 0.07, "onset_of_direct_absorption_at_10_per_μm_eV": 4.57, "direct_absorption_at_589_nm_per_μm": 0, "efficiency_of_an_ideal_solar_cell_0.5_μm_thick_by_direct_absorption_percent": 0.0}, "structure": {"cell": {"a": 7.287, "b": 8.54, "c": 11.854, "alpha": 100.62, "beta": 106.6, "gamma": 107.41}, "sites": [["Re", "2i", 0.0595, 0.0495, 0.2347], ["C", "2i", 0.0665, 0.1714, 0.8837], ["C", "2i", 0.2195, 0.9555, 0.34], ["C", "2i", 0.2315, 0.4902, 0.6919], ["C", "2i", 0.2323, 0.4579, 0.5648], ["C", "2i", 0.2233, 0.7912, 0.9406], ["C", "2i", 0.2716, 0.1126, 0.1709], ["C", "2i", 0.2406, 0.4628, 0.3791], ["C", "2i", 0.2617, 0.5159, 0.2695], ["C", "2i", 0.2776, 0.5677, 0.4955], ["C", "2i", 0.3432, 0.7251, 0.0237], ["O", "2i", 0.1421, 0.3092, 0.9517], ["O", "2i", 0.3121, 0.8925, 0.3994], ["O", "2i", 0.4019, 0.1461, 0.1311], ["N", "2i", 0.1247, 0.8448, 0.8761], ["N", "2i", 0.175, 0.2985, 0.4915], ["N", "2i", 0.1755, 0.297, 0.3773], ["H", "2i", 0.1287, 0.1866, 0.5124], ["H", "2i", 0.0988, 0.392, 0.6955], ["H", "2i", 0.127, 0.5423, 0.2214], ["H", "2i", 0.2237, 0.6159, 0.721], ["H", "2i", 0.2438, 0.642, 0.0596], ["H", "2i", 0.2742, 0.416, 0.2038], ["H", "2i", 0.3703, 0.4874, 0.757], ["H", "2i", 0.3271, 0.7055, 0.5249], ["H", "2i", 0.3967, 0.6338, 0.2975], ["H", "2i", 0.4118, 0.6515, 0.9756], ["H", "2i", 0.4668, 0.8313, 0.1005], ["Br", "2i", 0.2385, 0.0345, 0.6754]], "relaxed_in": "r²SCAN+rVV10", "starting_structure": "a measured one from the Crystallography Open Database"}, "ground_state": {"method": "r²SCAN+rVV10", "program": "dft", "energy_above_hull_meV_per_atom": 209, "magnetic_order": "none"}, "notes_on_the_results": {"notes": ["Every transition is moved up by 0.79 eV, which makes the least direct gap 4.48 eV, as in HSE06. The band gap in HSE06 is 4.41 eV, and without phonons nothing is absorbed between the two.", "The transition across r²SCAN+rVV10's least direct gap, at a point near k = (0.17, 0.33, 0.17), is forbidden or nearly so: its Kane energy 2|p|²/m is under 0.01 eV. The first transition at that point whose mean Kane energy is 1 eV or more lies 0.34 eV higher. But absorption is strong just above that gap, so the transition across the least direct gap doesn't describe the edge.", "Some polarisation reaches 1 per μm at 4.48 eV, and at 4.61 eV all of them do, a spread of 0.13 eV. The first polarisation lies at 51° from a and the last at 34° from a, 83° apart.", "Up to 11 eV, the mean ε₂, smoothed by 0.1 eV, has 5 peaks, of which the lowest in energy and the most prominent are 3.7 at 4.8 eV, 4.8 at 5.9 eV, 4.0 at 6.6 eV and 2.1 at 9.7 eV.", "Spin–orbit coupling, which is left out, narrows the least direct gap by 0.09 eV, and may move the onsets by as much.", "The remaining notes are on the crystal's structure and ground state.", "Its volume ends 9% smaller and its cell's a ends 7% shorter than in the measured structure from which it began. The calculation leaves out thermal and zero-point expansion."]}, "run_times": {"this_property": ["HSE06 single point with band energies (58 atoms, 12 k-points, bands at 7 k-points): 25 s on 32 vCPUs (Intel Xeon).", "r²SCAN+rVV10 single point with independent-particle optics (58 atoms, 36 k-points, 266 bands, k·p interpolation between the k-points): 1.7 min on 16 vCPUs (Intel Xeon).", "r²SCAN+rVV10 single point with independent-particle optics (58 atoms, 36 k-points, 1 k-point for the optics, 101 empty bands): 44 s on 16 vCPUs (Intel Xeon).", "Together these used 53 vCPU-minutes."]}}